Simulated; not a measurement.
{"formula": "Mg3N2", "space_group": "R-3c", "property": "lattice thermal conductivity", "of": {"temperature_K": 600}, "method": {"name": "the phonons' Boltzmann equation with three-phonon, four-phonon and isotope scattering, and wave-like tunnelling between branches, on forces from r²SCAN", "program": "The DFT code, phono3py 4.13 and FourPhonon 1.3, with our own scripts for the force constants", "known_error": "In our test of r²SCAN near 300 K on 44 crystals that are bonded in three dimensions, it lay typically 13% above single crystals' measured values and 50% above polycrystals', and one in ten was off by a factor of 2."}, "notes": ["The conductivity is a mean over directions, for the perfect lattice as it is at 0 K, whether or not that survives to this temperature.", "The force constants were fitted to the forces in 96 randomly displaced supercells, with Born charges found by perturbation theory with r²SCAN.", "The strongest bonds set the cubic forces' share, which says little of a loosely held atom.", "The carriers' medians are weighted by the heat that each mode carries, and that of the free path needn't be the product of the other two. These medians follow whichever modes still carry the heat, so more scattering can raise them.", "Branches are counted from the lowest at each wavevector.", "The phonons' mesh has 1,089 wavevectors, and a listed mode's share of the heat is that of all its equivalent wavevectors together. The modes nearest Γ also stand for the longer waves that the mesh misses, so their shares, and those of the lowest frequencies, depend on the mesh.", "Tunnelling between branches is in the conductivity, and is left out of the shares of the heat and of the medians.", "Wavevectors q are in the reciprocal axes of the conventional cell.", "The remaining notes are on the crystal's structure and ground state.", "The gap in r²SCAN is typically 20 to 30% too narrow, by our tests."], "caution": "The crystal's structure or ground state is in some doubt; see the notes after the results.", "structure": {"cell": {"a": 5.386, "c": 14.277}, "sites": [["Mg", "18e", 0.2988, 0, 0.25], ["N", "12c", 0, 0, 0.1449]], "relaxed_in": "r²SCAN", "starting_structure": "a calculated one from the Alexandria database"}, "values": {"conductivity_W_per_m_K": 7.8, "conductivity_by_axis_W_per_m_K": {"a": 7.5, "b": 7.5, "c": 8.3}, "isotopically_pure_conductivity_W_per_m_K": 7.9, "conductivity_in_100_nm_grains_W_per_m_K": 6.2, "conductivity_by_axis_within_one_100_nm_grain_W_per_m_K": {"a": 6.0, "b": 6.0, "c": 6.6}, "frequency_below_which_heat_is_carried_in_100_nm_grains_cm-1": {"50%": 162, "90%": 377}, "percent_of_heat_by_the_lowest_three_branches_in_100_nm_grains": 64, "lattice_thermal_diffusivity_mm2_per_s": 2.4, "isochoric_heat_capacity_MJ_per_m3_K": 3.2, "heat_carriers": {"median_free_path_nm": 14, "median_speed_km_per_s": 4.9, "median_lifetime_ps": 2.6, "percent_of_heat_capacity_that_carries_half_the_heat": 1.3}, "frequency_below_which_heat_is_carried_cm-1": {"50%": 137, "90%": 356}, "percent_of_heat_by_frequency_cm-1": {"0 to 50": 6, "50 to 100": 29, "100 to 150": 20, "150 to 200": 14, "200 to 250": 7, "250 to 300": 5, "300 to 350": 9, "350 to 400": 5, "400 to 450": 3, "over 450": 4}, "percent_of_heat_by_branch": {"1": 18, "2": 25, "3": 28, "4": 2, "5": 1, "6": 2, "7 to 30": 25}, "modes_that_carry_the_most_heat": [{"branch": 3, "at": "q = (1/11, 0, 0)", "equivalent_wavevectors": 6, "frequency_cm-1": 62, "speed_km_per_s": 9.4, "lifetime_ps": 15, "percent_of_heat": 5.6}, {"branch": 2, "at": "q = (1/11, 0, 0)", "equivalent_wavevectors": 6, "frequency_cm-1": 37, "speed_km_per_s": 5.7, "lifetime_ps": 23, "percent_of_heat": 3.2}, {"branch": 2, "at": "q = (1/11, 0, 1/3)", "equivalent_wavevectors": 6, "frequency_cm-1": 56, "speed_km_per_s": 5.4, "lifetime_ps": 24, "percent_of_heat": 3.1}, {"branch": 3, "at": "q = (0, 0, 1/3)", "equivalent_wavevectors": 2, "frequency_cm-1": 67, "speed_km_per_s": 8.5, "lifetime_ps": 21, "percent_of_heat": 3.0}, {"branch": 1, "at": "q = (0, 1/11, 1/3)", "equivalent_wavevectors": 6, "frequency_cm-1": 55, "speed_km_per_s": 5.3, "lifetime_ps": 18, "percent_of_heat": 2.2}, {"branch": 3, "at": "q = (1/11, 0, 1/3)", "equivalent_wavevectors": 6, "frequency_cm-1": 92, "speed_km_per_s": 8.9, "lifetime_ps": 5.5, "percent_of_heat": 1.9}, {"branch": 1, "at": "q = (1/11, 0, 0)", "equivalent_wavevectors": 6, "frequency_cm-1": 36, "speed_km_per_s": 5.4, "lifetime_ps": 13, "percent_of_heat": 1.6}, {"branch": 3, "at": "q = (1/11, 1/11, 0)", "equivalent_wavevectors": 6, "frequency_cm-1": 106, "speed_km_per_s": 9.2, "lifetime_ps": 5.3, "percent_of_heat": 1.6}], "heat_capacity_weighted_anharmonic_linewidth_percent_of_frequency": 2.4, "cubic_forces_at_classical_thermal_displacements_percent_of_harmonic": 21, "four_phonon_percent_of_heat_carrying_phonons_scattering": 7, "tunnelling_percent_of_conductivity": 8}, "ground_state": {"method": "r²SCAN", "program": "dft", "energy_above_hull_meV_per_atom": 56, "magnetic_order": "none"}, "notes_on_the_results": {"notes": ["The conductivity would be 7% higher without four-phonon scattering, and unchanged in the relaxation-time approximation.", "Our own correction for the longest sound waves, which phono3py's mesh samples poorly, gives 10% of the conductivity.", "The grains' walls are taken to scatter every phonon. The conductivity in grains includes 0.66 W/(m K) of tunnelling, which was calculated again with the walls' scattering added to the modes' widths. The values by axis within one grain include tunnelling.", "Tunnelling isn't calculated again for the mean values without four-phonon scattering and with one isotope of each element, but is held at 0.65 W/(m K).", "By the fitted force constants, the lowest optical mode at Γ is 229 cm⁻¹, with 100% of its kinetic energy on Mg; and the lowest mode of the waves that double the cell, at q = (0, 1/2, 1), is 156 cm⁻¹, with 85% of its kinetic energy on Mg and 15% on N. A mode can be low because its atoms are heavy, so these shares needn't show which atom is held most loosely.", "A separate calculation of its harmonic spectrum, by frozen waves, found no imaginary mode at its own wavevectors.", "The remaining notes are on the crystal's structure and ground state.", "The crystal lies 56 meV per atom above another structure of this formula, one from the Materials Project in space group Ia-3."]}, "run_times": {"this_property": ["Drawing of randomly displaced supercells: 1 s on 4 vCPUs (AMD EPYC).", "r²SCAN single point, 38 runs: from 6 s (30 atoms, 36 k-points) to 19 s (50 atoms, 3×3×3 k-mesh) on 16 vCPUs (AMD EPYC), summing to 7.1 min.", "r²SCAN single point, 62 runs: from 11 s (30 atoms, 18 k-points) to 22 s (50 atoms, 9 k-points) on 4 vCPUs (AMD EPYC), summing to 17 min.", "r²SCAN DFPT permittivity and Born charges with their ground state (10 atoms, 5×5×5 k-mesh, 7×7×7 k-mesh for the density and further k-points of its own for the field's response): 18 s on 16 vCPUs (AMD EPYC).", "phono3py and FourPhonon, phonon Boltzmann transport with three-phonon scattering and randomly sampled four-phonon processes, after a fit of force constants to given forces (10 atoms, 1,089 three-phonon q-points): 4.0 min on 16 vCPUs (AMD EPYC).", "Together these used 4.2 vCPU-hours."]}}